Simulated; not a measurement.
{"step": "BHF* → BH* + F*", "face": "Mo(110)", "about": "Part of a network of reactions for the thermal atomic layer deposition of Mo on itself. The slab was cut from the crystal at rev-vdW-DF2's lattice (a = 3.149 Å), and is 6.7 Å thick, with its lowest 50% of atoms held. In rev-vdW-DF2's tests of this slab with Cl, CO and an adatom, a finer k-mesh than the energies' moved an energy of adsorption by up to 0.03 eV (1.5%), a wider cell (where the site was the same) by 0.02 eV (0.8%), and more held layers by 0.02 eV (0.9%), where the percentages are of those energies' mean size. ", "method": "Plane-wave PAW DFT in our DFT code. rev-vdW-DF2 made the structures and vibrations, from starts that learned potentials proposed, and r²SCAN+rVV10, optB88-vdW and RPBE are single points on those structures. optB88-vdW is close kin to rev-vdW-DF2, so their agreement shows little, and RPBE has no dispersion, so it binds large fragments too weakly. A star marks what is adsorbed. Each fragment is alone in its cell on a clean face, where a film that grows is crowded and rough. Energies are electronic, with no zero-point energy unless they say so. The slab is Mo64, with its lowest 32 atoms held, in a cell of 1.12 nm² by 22.5 Å, with a dipole correction. Its k-mesh is 2×2 shifted for structures and 3×3 for energies, which are extrapolated from a Gaussian smearing of 0.2 eV. Each energy had a search for lower electronic states. rev-vdW-DF2's also tested for a magnet, and the other methods have spin only where it found one. Wavenumbers are with the slab held still, so by the reduced mass the stretch of a bond to one of its atoms is too low, by up to about half where that atom is much the lighter. Reactants and products are each at their lowest found, and apart, from runs that aren't among those timed here. Atoms count as bonded within 1.22 times the sum of their covalent radii plus 0.1 Å, and hollows of different stacking aren't told apart.", "search": "The learned potential PET-MAD began 18 scans and 40 guesses with the bonds half made, and refined the lowest, which it also tried at 24 other places. Another learned potential climbed from 32 copies of the lowest tops. DFT tried 4 of the lowest paths, and a lower one may exist. Moves between sites and conformers are taken to be faster than the step. One calculator jumped between all these structures, which is the likely cause of any warning on its trajectory's energy.", "known_errors": ["Against 15 barriers of small molecules on Ru, Rh, Ir and NiAl, derived from measurements (three are those of functionals that match molecular beams, one of them RPBE), the mean absolute error was 0.41 eV (46% of the mean size) in rev-vdW-DF2, 0.50 (55%) in r²SCAN+rVV10, 0.35 (39%) in optB88-vdW and 0.16 (18%) in RPBE. On average rev-vdW-DF2 put the 7 from the gas 0.56 eV (77%) too low, the 5 splittings on the surface 0.29 eV (31%) too low and the 3 recombinations 0.28 eV (22%) too high. In rev-vdW-DF2, 29 differences between them of over 0.2 eV (0.87 on average) were 58% off, and 86% had the right sign. So rev-vdW-DF2 missed our pass mark (0.2 eV and 25%, with differences under 50% off and 85% right in sign). RPBE met it. Trends between faces are barely tested. No measured case had a halogen, a precursor or a large ligand, or was on Mo or a silicide.", "A random 162 steps were searched again on PET-MAD alone, about three times as hard and from another seed. In rev-vdW-DF2 its top was over 0.1 eV lower (about 14% of a typical barrier) in 24, and that much higher in 11. Only 10 of the lower ones were converged saddles that lead to the products, and those were at most 0.5 eV lower.", "As a test of the program alone, VASP made r²SCAN+rVV10 single points on the same structures for 1099 steps of smaller fragments without spin. Its barriers differed from our DFT code's by a mean 0.004 eV (0.6% of their mean size), and by at most 0.03."], "outcome": "The top is a saddle that was converged on DFT's forces, with a negative curvature along its mode. DFT relaxations from its two sides gave the structures before and after it. Those could stop at 0.05 eV/Å, so either may be a shelf and no true minimum.", "top_above_the_reactants_eV": {"rev-vdW-DF2": 1.14, "r²SCAN+rVV10": 1.16, "optB88-vdW": 1.08, "RPBE": 1.29, "range": "0.21 eV, 18% of their mean size (0.08 eV without RPBE)"}, "reaction_energy_eV": {"rev-vdW-DF2": 0.13, "r²SCAN+rVV10": -0.01, "optB88-vdW": 0.09, "RPBE": 0.31, "range": "0.32 eV, 237% of their mean size (0.14 eV without RPBE)", "signs": "too near zero to tell"}, "rates": {"about": "By transition-state theory, at kT/h over the highest in free energy of the top and the two sides, with no tunnelling, diffusion or count of equivalent paths. Where two fragments meet, a constant is per site, and is to be multiplied by both coverages. The adsorbate's atoms vibrate harmonically on a rigid slab, with imaginary modes and those under 50 cm⁻¹ raised to that, which understates the entropy of what is loosely bound.", "°C": [200, 300, 400], "forward": {"rev-vdW-DF2_zero_point_change_to_the_top_eV": -0.04, "rev-vdW-DF2_prefactor_over_the_top_at_300_°C_per_s": "2.6e+12", "log10_rate_constant_per_s": {"rev-vdW-DF2": [0.6, 2.7, 4.2], "r²SCAN+rVV10": [0.4, 2.5, 4.0], "optB88-vdW": [1.3, 3.3, 4.7], "RPBE": [-0.9, 1.4, 3.1], "range": [2.2, 1.9, 1.6], "range_without_RPBE": [0.9, 0.8, 0.7]}}, "backward": {"rev-vdW-DF2_zero_point_change_to_the_top_eV": 0.0, "rev-vdW-DF2_prefactor_over_the_top_at_300_°C_per_s": "8.0e+12", "log10_rate_constant_per_s": {"rev-vdW-DF2": [2.1, 4.0, 5.4], "r²SCAN+rVV10": [0.4, 2.6, 4.1], "optB88-vdW": [2.4, 4.3, 5.6], "RPBE": [2.5, 4.3, 5.6], "range": [2.1, 1.7, 1.5], "range_without_RPBE": [2.0, 1.7, 1.5]}}}, "in_rev-vdW-DF2": {"apart": {"BHF*": "B to 4 Mo; H to 1 Mo", "BH*": "B to 4 Mo; H to 1 Mo", "F*": "F to 3 Mo"}, "along_the_path": {"before": {"eV_against_the_top_on_the_structures_mesh": -0.95, "parting_B1–F3_Å": 1.33, "bonded": "B to 3 Mo; H to 1 Mo"}, "top": {"eV_against_the_top_on_the_structures_mesh": 0.0, "parting_B1–F3_Å": 1.89, "bonded": "B to 3 Mo; F to 2 Mo"}, "after": {"eV_against_the_top_on_the_structures_mesh": -1.05, "parting_B1–F3_Å": 3.35, "bonded": "B to 4 Mo; F to 3 Mo"}}, "at_the_top": {"bonds_to_the_slab_Å": {"B1–Mo(s)": [2.2, 2.37, 2.45], "F3–Mo(s)": [2.17, 2.27]}, "own_bonds_Å": {"B1–H2": 1.2, "B1–F3": 1.89}, "bader_charge_e": -0.93, "bader_charges_e": {"B1": 0.35, "H2": -0.56, "F3": -0.72}, "work_function_eV": {"clean": 4.84, "with_it": 4.98}, "d_band_centre_of_the_bonded_atoms_when_clean_eV": -0.21, "largest_move_of_a_slab_atom_Å": 0.1, "wavenumbers_cm-1": "292i 127 175 292 359 431 441 797 2540", "structure_Å": "B1 0.00 0.00 1.62; H2 -0.15 0.20 2.80; F3 0.55 -1.80 1.80; Mo(s) -0.77 -1.74 0.07; Mo(s) -1.61 0.76 0.06; Mo(s) 1.18 0.87 -0.02; Mo(s) 2.05 -1.80 0.08"}}, "run_times": ["a search for a fragment's poses with the learned potential PET-MAD (67 atoms): 118 s on 16 vCPUs (AMD EPYC).", "a search for a step's saddles with the learned potential PET-MAD (67 atoms): 222 s on 16 vCPUs (AMD EPYC).", "rev-vdW-DF2 search for a saddle and its ends in our DFT code, with the learned potential PET-MAD choosing the steps, 2 runs (67 atoms): 837 to 2,127 s each on 16 vCPUs (AMD EPYC, Intel Xeon).", "rev-vdW-DF2 relaxation of a slab in our DFT code (64 atoms): 29 s on 16 vCPUs (AMD EPYC).", "rev-vdW-DF2 single point on a slab in our DFT code, with a search for lower electronic states, 3 runs (64 to 67 atoms): 19 to 416 s each on 16 vCPUs (AMD EPYC, Intel Xeon).", "r²SCAN+rVV10 single point on a slab in our DFT code, with a search for lower electronic states, 2 runs (64 to 67 atoms): 123 to 144 s each on 16 vCPUs (AMD EPYC).", "optB88-vdW single point on a slab in our DFT code, with a search for lower electronic states, 2 runs (64 to 67 atoms): 37 to 47 s each on 16 vCPUs (AMD EPYC).", "RPBE single point on a slab in our DFT code, with a search for lower electronic states, 2 runs (64 to 67 atoms): 32 to 122 s each on 16 vCPUs (AMD EPYC, Intel Xeon).", "searches for saddles and their ends with a learned potential, and not DFT (67 atoms): 16 s on one shared H100.", "rev-vdW-DF2 force constants of an adsorbate by finite differences in our DFT code (67 atoms): 755 s on 16 vCPUs (Intel Xeon)."]}